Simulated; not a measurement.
{"formula": "MgSiO3", "space_group": "Pbcn", "property": "effective masses", "method": {"name": "r²SCAN without spin–orbit coupling or phonons, as the bare bands' conductivity masses, averaged over each edge's carriers at 300 K", "program": "The DFT code and BoltzTraP2 26.3.1"}, "notes": ["A carrier's mass is the harmonic mean over directions.", "The distance to the next band is the least at one k-point, among the states within 0.1 eV of the edge.", "The remaining notes are on the crystal's structure and ground state.", "A real form can lie above another if it is made at high pressure or temperature. DFT can also misrank two forms, as r²SCAN puts rutile above anatase, and hcp Co above bcc.", "The gap in r²SCAN is typically 20 to 30% too narrow, by our tests."], "caution": "Some of these results are doubtful; see the notes after them.", "values": {"electron_mass_mₑ": 0.45, "electron_masses_by_direction_mₑ": {"along c": 0.44, "along b": 0.45, "along a": 0.46}, "electron_density_of_states_mass_mₑ": 0.44, "effective_density_of_conduction_states_at_300_K_per_cm3": 7.4e+18, "conduction_bottom_at": "Γ", "distance_to_the_next_conduction_band_eV": 1.78, "hole_mass_mₑ": 4.6, "hole_masses_by_direction_mₑ": {"along c": 2.1, "along a": 8.3, "along b": 20}, "hole_density_of_states_mass_mₑ": 5.9, "effective_density_of_valence_states_at_300_K_per_cm3": 3.6e+20, "valence_top_at": "Γ", "distance_to_the_next_valence_band_eV": 0.0}, "structure": {"cell": {"a": 9.263, "b": 8.726, "c": 5.317}, "sites": [["Mg", "4c", 0, 0.0962, 0.25], ["Mg", "4c", 0, 0.7371, 0.25], ["Si", "8d", 0.2078, 0.4088, 0.0663], ["O", "8d", 0.1181, 0.0939, 0.5783], ["O", "8d", 0.1231, 0.2502, 0.0696], ["O", "8d", 0.1504, 0.4753, 0.7901]], "relaxed_in": "r²SCAN", "starting_structure": "a measured one from the Crystallography Open Database"}, "ground_state": {"method": "r²SCAN", "program": "dft", "energy_above_hull_meV_per_atom": 6, "magnetic_order": "none"}, "notes_on_the_results": {"notes": ["The remaining notes are on the crystal's structure and ground state.", "The crystal lies 6 meV per atom above another structure of this formula, a measured one (COD 1548551) in space group P2_1/c."], "on_the_method": {"known_error": "We have no test on bands as narrow as its holes', whose masses depend strongly on the functional, and whose real carriers often hop as small polarons, while in our tests the electrons' masses of 12 semiconductors were 8% off HSE06's."}}, "run_times": {"this_property": ["r²SCAN single point with band energies, 5 runs (40 atoms, 24 k-points): from 16 s (bands at 35 k-points) to 87 s (bands at 320 k-points) on 16 vCPUs (AMD EPYC), summing to 3.6 min.", "BoltzTraP2, band interpolation and Boltzmann transport (40 atoms, 7 bands, 236 irreducible k-points): 3 s on 4 vCPUs (AMD EPYC).", "Together these used 58 vCPU-minutes."]}}